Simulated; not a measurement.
{"formula": "Li4ScOsO6", "space_group": "C2", "property": "electric field gradients and quadrupole couplings", "method": {"name": "r²SCAN", "program": "dft", "known_error": "These runs use the DFT code's usual PAW data, as the ground state did."}, "notes": ["The gradients are for atoms at rest. Vzz is the tensor's principal value of largest size. A coupling is the size of eQVzz/h, for the isotope's tabulated quadrupole moment Q (Stone, IAEA, INDC(NDS)-0833, 2021). A site's number counts its element's sites in the structure's order.", "Spin–orbit coupling is left out, which can move the gradients at and beside Os. In our tests it moved some heavy elements' by next to nothing, and Bi's in Bi₂Se₃ by over half.", "We haven't compared a gradient at Os with measurement, so the known error doesn't cover it.", "The gradients are those of the magnetic state, whose order, uneven filling of the orbitals or slight distortion can give a site a gradient or an asymmetry that the structure's symmetry forbids. Where it makes a site's atoms differ, the largest is given. An NQR line leaves out the hyperfine field of that order, which would split it.", "The gradient at Os depends on how its open d shell is filled, which spin–orbit coupling, left out here, can change. In our tests on four salts of Fe with nearly degenerate d orbitals, the splittings were mostly 1.6 to 3 times too large.", "The remaining notes are on the crystal's structure and ground state.", "With spin–orbit coupling a gap in r²SCAN is usually too narrow, so it needn't be nearer the real one than the gap without.", "The magnetic orders were compared without spin–orbit coupling, which is strong on Os, and can change which is lowest.", "r²SCAN can choose the wrong magnetic order, or give one to a crystal that really has none."], "caution": "The crystal's structure or ground state is in some doubt; see the notes after the results.", "structure": {"cell": {"a": 5.183, "b": 8.977, "c": 5.138, "beta": 109.54}, "sites": [["Li", "2a", 0, 0, 0], ["Li", "2a", 0, 0.317, 0], ["Li", "2a", 0, 0.6422, 0], ["Li", "2b", 0, 0.1554, 0.5], ["Sc", "2b", 0, 0.822, 0.5], ["Os", "2b", 0, 0.4882, 0.5], ["O", "4c", 0.2295, 0.6474, 0.737], ["O", "4c", 0.2369, 0.4857, 0.2682], ["O", "4c", 0.2383, 0.3344, 0.7343]], "relaxed_in": "r²SCAN", "starting_structure": "a calculated one from the Open Quantum Materials Database"}, "values": {"sites": {"Li1": {"Vzz_1e21_V_per_m2": 0.106, "asymmetry": 0.01, "isotope": "7Li", "quadrupole_coupling_size_MHz": 0.102, "highest_NQR_line_MHz": 0.051}, "Li2": {"Vzz_1e21_V_per_m2": 0.06, "asymmetry": 0.78, "isotope": "7Li", "quadrupole_coupling_size_MHz": 0.058, "highest_NQR_line_MHz": 0.032}, "Li3": {"Vzz_1e21_V_per_m2": -0.071, "asymmetry": 0.04, "isotope": "7Li", "quadrupole_coupling_size_MHz": 0.069, "highest_NQR_line_MHz": 0.035}, "Li4": {"Vzz_1e21_V_per_m2": -0.024, "asymmetry": 0.48, "isotope": "7Li", "quadrupole_coupling_size_MHz": 0.023, "highest_NQR_line_MHz": 0.012}, "Sc": {"Vzz_1e21_V_per_m2": 1.02, "asymmetry": 0.31, "isotope": "45Sc", "quadrupole_coupling_size_MHz": 5.42, "highest_NQR_line_MHz": 1.15}, "Os": {"Vzz_1e21_V_per_m2": -1.76, "asymmetry": 0.47, "Vzz_axis": "towards a neighbouring O", "isotope": "189Os", "quadrupole_coupling_size_MHz": 36.6, "highest_NQR_line_MHz": 18.9}, "O1": {"Vzz_1e21_V_per_m2": 6.33, "asymmetry": 0.06, "isotope": "17O", "quadrupole_coupling_size_MHz": 3.92, "highest_NQR_line_MHz": 1.17}, "O2": {"Vzz_1e21_V_per_m2": 6.23, "asymmetry": 0.12, "isotope": "17O", "quadrupole_coupling_size_MHz": 3.86, "highest_NQR_line_MHz": 1.15}, "O3": {"Vzz_1e21_V_per_m2": 6.35, "asymmetry": 0.08, "isotope": "17O", "quadrupole_coupling_size_MHz": 3.93, "highest_NQR_line_MHz": 1.18}}}, "ground_state": {"method": "r²SCAN", "program": "dft", "energy_above_hull_meV_per_atom": 5, "magnetic_order": "antiferromagnetic"}, "notes_on_the_results": {"notes": ["By Löwdin's projections in the DFT code, Os's d orbitals hold 5.78 electrons, and dxy + dx²−y² − (dxz + dyz)/2 − dz² is 0.00, with z along the axis of Vzz. These counts move charge from anions to cations, so they compare only between sites with like neighbours, and to about 0.03 electron. A positive imbalance makes Vzz more positive, but uneven p orbitals, which aren't counted, often outweigh it.", "The remaining notes are on the crystal's structure and ground state.", "Without a U, the gap in r²SCAN of a compound with moments on an open d shell can be several times too narrow."]}, "run_times": {"this_property": ["r²SCAN single point with electric field gradients (24 atoms, 256 k-points, spin-polarised): 4.1 min on 4 vCPUs (Intel Xeon).", "r²SCAN single point (24 atoms, 256 k-points, spin-polarised): 1.9 min on 16 vCPUs (Intel Xeon).", "Together these used 47 vCPU-minutes."]}}